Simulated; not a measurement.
{"formula": "CaGa2Al", "space_group": "Pnma", "property": "orbital make-up of the electronic states", "method": {"name": "r²SCAN, with Löwdin's projections of the states", "program": "our DFT code", "known_error": "In our tests on 61 crystals, our DFT code and VASP agreed within 0.05 eV on a centre and 1 point on a share nine times in ten, but another choice of orbitals often changes a share by 10 to 60% of itself, and typically moves a centre by 0.1 eV, or by 0.3 for an early metal's d and 0.7 for a metal's p."}, "notes": ["Our DFT code projects the states on free atoms' orbitals, made orthogonal by Löwdin's method, and our own script averages over energy, so counts and shares are approximate.", "A shell's centre is the mean energy of the middle 80% of its filled states, over all its element's atoms, and its marks are the means around their 10% and 90% points. Its count includes its share of the bonds, so a formally empty shell has one too.", "Energies are from the Fermi level, and states are counted down to −17 eV. A shell may have gaps between its marks, so its centre is a mean and needn't be a level. Weight in a distant band can pull a mark far out, and the centre too.", "Densities of states are of both spins, and are converged to about 5%, except beside narrow peaks and in dips. Those at the Fermi level are averaged over about 0.1 eV, so beside a steep edge they take in its tail.", "The rest of the states lies in shells that aren't named, such as most elements' outer s, or in no orbital, as between the atoms. Most metals' empty p shells aren't projected on, so their neighbours' counts and shares take in part of that weight.", "The empty d shell of Ca is projected on for the shares, and not for the counts.", "The d shell of Ca is wide enough to take in part of the neighbours' states, so its weight at the Fermi level can be too high."], "values": {"filled_shells": {"Ga 4s": {"electrons_per_atom": 1.1, "centre_eV": -6.51, "lower_mark_eV": -9.4, "upper_mark_eV": -2.3}, "Ga 4p": {"electrons_per_atom": 2.6, "centre_eV": -2.69, "lower_mark_eV": -7.0, "upper_mark_eV": -0.5}, "Al 3p": {"electrons_per_atom": 2.2, "centre_eV": -3.42, "lower_mark_eV": -8.4, "upper_mark_eV": -0.7}}, "states_at_the_fermi_level_per_eV_per_atom": 0.26, "mean_states_per_eV_per_atom_in_ranges_from_the_fermi_level": {"−1.5 to 0 eV": 0.46, "−0.3 to 0 eV": 0.38, "0 to 0.3 eV": 0.18, "0 to 1.5 eV": 0.21}, "shares_at_the_fermi_level_percent": {"Ga 4p": 54, "Ca 3d": 20, "Al 3p": 18, "Ga 4s": 4, "the rest": 5}, "states_at_the_fermi_level_per_eV_per_atom_of_its_element": {"Ca 3d": 0.2, "Ga 4s": 0.018, "Ga 4p": 0.28, "Al 3p": 0.18}}, "structure": {"cell": {"a": 7.34, "b": 4.098, "c": 11.215}, "sites": [["Ca", "4c", 0.1315, 0.25, 0.1391], ["Ga", "4c", 0.0377, 0.25, 0.6602], ["Ga", "4c", 0.1886, 0.25, 0.8576], ["Al", "4c", 0.1414, 0.25, 0.4413]], "relaxed_in": "r²SCAN", "starting_structure": "a calculated one from the Alexandria database"}, "ground_state": {"method": "r²SCAN", "program": "our DFT code", "energy_above_hull_meV_per_atom": 16, "magnetic_order": "none"}, "notes_on_the_results": {"notes": ["Within 1.5 eV of the Fermi level the density of states, per eV and atom and averaged over about 0.1 eV, is highest (0.57) at −1.45 eV. It stays above half of that from −2.83 to −0.03 eV, which reaches beyond those 1.5 eV. Within 1.5 eV of the Fermi level it is lowest (0.17) at +0.25 eV."]}, "run_times": {"this_property": ["Our DFT code, r²SCAN single point with density of states, 2 runs (16 atoms, 180 k-points, 864-point k-mesh for the density of states): 39 to 40 s each on 16 vCPUs (AMD EPYC).", "Of these, the runs added for the analysis of the shells (methods run: r²SCAN) used 11 vCPU-minutes.", "Of these, the runs added for the analysis of the Fermi level (methods run: r²SCAN) used 10 vCPU-minutes.", "A calculation may also rest on runs that weren't added for it."]}}